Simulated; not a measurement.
{"material": "ScCo on GaSb(001)", "family": "metallic compounds on III–V and II–VI semiconductors", "design": {"semiconductor": "GaSb", "face": "(001)", "contact": "ScCo"}, "name": "ScCo on GaSb(001)", "semiconductor": "GaSb", "semiconductor_face": "(001)", "contact": "ScCo", "contact_structure": "relaxed from COD 1523971", "contact_space_group": "Pm-3m", "spin": "none, so any magnetic order is left out", "terminating_element": null, "segregated_element": null, "method": "Periodic cells of alternating semiconductor and contact, each with two interfaces and its own orientation of the contact, which takes the strain. The learned potential PET-MAD chose each cell's endings and arrangement. Our DFT code then relaxed all but the semiconductor's middle in r²SCAN (PAW, 480 eV). A barrier joins r²SCAN's Fermi level to the bulk's HSE06 band edges through the electrostatic potential in that middle, with spin–orbit coupling in the valence edge. It and the interface energy are means of the cell's two interfaces. The interface energy is against the bulk semiconductor and the strained contact, whose strain energy is the learned potential's, at the chemical potentials given, which are in the middle of any range that is left free, and against the pure element for any added atoms. That with no reservoir has each cell at the potentials that favour it least, of those that the two crystals allow. A relaxation has settled once its forces are under 0.12 eV/Å and the next step promises under 0.03 eV, or once they are under 0.35 eV/Å and two steps have gained under 0.03 eV.", "check_against_measurements": {"summary": "This method failed its comparison with measurements on such contacts. Against 47 published barriers of cleanly laid contacts on III–V crystals, nearly all pure metals and two on an antimony-covered face, it was 0.30 eV off (root mean square), and 0.19 eV too low on average. The difference between two contacts on one crystal was 0.22 eV off, which is worse than the 0.17 eV of predicting none, though the difference between two semiconductors under one metal did beat that. These compounds, the ordered alloys and interface energies are unchecked. So these values are this method's, and aren't known to be a real contact's.", "properties": {}}, "notes": ["every interface is clean and at 0 K; the search lets the outer 3 to 4 Å of each crystal mix, which for a reactive metal can take up most or all of the contact, as that may be only 11 Å thick", "the search is short and can miss the lowest arrangement, and the barriers have no image lowering or band bending", "the k-mesh is shifted to leave out the zone's centre, so states at a band's very edge aren't sampled; a negative barrier means that the Fermi level lies in the band, and its size is rough", "VASP supplied the band edges' small steps from the k-mesh to the true extrema, and the spin–orbit shift"], "caution": "Some of these results are doubtful; see the notes after them.", "electron_barrier_eV": 0.17, "hole_barrier_eV": 0.36, "hse06_band_gap_eV": 0.54, "interface_energy_J_per_m2": 0.24, "interface_energy_with_no_reservoir_J_per_m2": 0.54, "values_are": "means over the cells", "cells_without_a_result": 0, "barrier_standard_error_eV": 0.1, "barrier_standard_error_is": "from the 0.14 eV by which such a contact's cells usually scatter", "chemical_potentials_against_the_elements_eV": {"Ga": -0.23, "Sb": -0.23, "Sc": -0.32, "Co": -0.32}, "cells": [{"contact_face": "(100)", "contact_strains_percent": [-2.3, -2.3], "area_angstrom2": 37.6, "formula": "Co16Ga16Sb16Sc20", "electron_barrier_eV": 0.08, "hole_barrier_eV": 0.46, "interface_energy_J_per_m2": 0.14, "depth_of_the_deepest_atom_whose_bonding_differs_from_the_bulks_angstrom": 4.6, "k_mesh": [4, 4, 1], "largest_force_eV_per_angstrom": 0.065, "relaxation_settled": true, "thickest_mixed_layer_angstrom": 2.9, "contact_atoms": 36, "contact_atoms_over_3.6_angstrom_from_the_semiconductors": 18, "structure_from_the_learned_potential": {"lattice_angstrom": [[4.336, 4.336, 0.0], [-4.336, 4.336, 0.0], [0.081, 0.01, 39.131]], "species": ["Sc", "Sc", "Sc", "Sc", "Co", "Co", "Co", "Co", "Ga", "Sc", "Sc", "Sc", "Sb", "Sb", "Sc", "Ga", "Ga", "Sb", "Sb", "Ga", "Ga", "Sb", "Sb", "Ga", "Ga", "Sb", "Sb", "Ga", "Ga", "Sb", "Sb", "Ga", "Ga", "Sb", "Sb", "Ga", "Ga", "Sb", "Sb", "Ga", "Ga", "Sc", "Sb", "Sb", "Sc", "Sc", "Sc", "Ga", "Co", "Co", "Co", "Co", "Sc", "Sc", "Sc", "Sc", "Co", "Co", "Co", "Co", "Sc", "Sc", "Sc", "Sc", "Co", "Co", "Co", "Co"], "cartesian_positions_angstrom": [[-2.134, 6.508, -15.718], [0.028, 4.35, -15.684], [-4.31, 4.329, -15.683], [-2.147, 2.172, -15.679], [-2.144, 4.324, -14.106], [2.192, 4.356, -14.103], [0.037, 2.172, -14.025], [0.032, 6.509, -13.924], [-2.134, 6.511, -12.887], [0.036, 0.068, -12.538], [0.027, 4.279, -12.54], [-2.17, 2.167, -12.499], [2.162, 4.385, -10.254], [-2.167, 4.266, -10.243], [-0.147, 6.502, -10.019], [0.014, 0.133, -8.501], [0.019, 4.205, -8.494], [0.009, 2.168, -6.891], [-0.012, 6.507, -6.94], [-2.168, 2.168, -5.366], [2.168, 2.168, -5.366], [-2.168, 4.336, -3.833], [2.168, 4.336, -3.833], [0.0, 0.0, -2.3], [0.0, 4.336, -2.3], [0.0, 2.168, -0.766], [0.0, 6.504, -0.766], [-2.168, 2.168, 0.766], [2.168, 2.168, 0.766], [-2.168, 4.336, 2.3], [2.168, 4.336, 2.3], [0.0, 0.0, 3.833], [0.0, 4.336, 3.833], [0.0, 2.168, 5.366], [0.0, 6.504, 5.366], [-2.168, 2.135, 6.894], [2.168, 2.195, 6.894], [-2.169, 4.333, 8.388], [2.125, 4.334, 8.485], [-4.237, 4.341, 9.944], [-0.194, 4.338, 10.09], [2.072, 4.343, 11.558], [0.05, 2.044, 11.738], [0.044, 6.64, 11.74], [-2.061, 2.245, 13.975], [-2.063, 6.449, 13.974], [-4.263, 4.346, 14.113], [0.132, 4.349, 14.342], [2.284, 4.347, 15.454], [-2.045, 4.349, 15.519], [0.105, 2.17, 15.607], [0.106, 6.527, 15.606], [-2.059, 6.523, 17.166], [-2.06, 2.171, 17.168], [0.114, 4.347, 17.198], [-4.23, 4.348, 17.209], [0.107, 2.187, 18.75], [-2.05, 4.346, 18.738], [2.269, 4.349, 18.754], [0.11, 6.508, 18.746], [-4.227, 4.35, 20.323], [-2.058, 2.181, 20.31], [-2.06, 6.515, 20.299], [0.109, 4.347, 20.32], [0.115, 2.18, 21.892], [-2.06, 4.353, 21.878], [2.277, 4.343, 21.881], [0.103, 6.517, 21.87]]}, "structure_relaxed_in_r2scan": {"lattice_angstrom": [[4.336, 4.336, 0.0], [-4.336, 4.336, 0.0], [0.107, 0.015, 39.196]], "species": ["Sc", "Sc", "Sc", "Sc", "Co", "Co", "Co", "Co", "Ga", "Sc", "Sc", "Sc", "Sb", "Sb", "Sc", "Ga", "Ga", "Sb", "Sb", "Ga", "Ga", "Sb", "Sb", "Ga", "Ga", "Sb", "Sb", "Ga", "Ga", "Sb", "Sb", "Ga", "Ga", "Sb", "Sb", "Ga", "Ga", "Sb", "Sb", "Ga", "Ga", "Sc", "Sb", "Sb", "Sc", "Sc", "Sc", "Ga", "Co", "Co", "Co", "Co", "Sc", "Sc", "Sc", "Sc", "Co", "Co", "Co", "Co", "Sc", "Sc", "Sc", "Sc", "Co", "Co", "Co", "Co"], "cartesian_positions_angstrom": [[-2.169, 6.502, -15.768], [-0.003, 4.337, -15.761], [-4.338, 4.331, -15.762], [-2.172, 2.166, -15.757], [-2.171, 4.316, -14.163], [2.165, 4.351, -14.163], [0.003, 2.166, -14.123], [-0.01, 6.5, -14.081], [-2.158, 6.498, -12.901], [0.001, 0.042, -12.608], [0.003, 4.286, -12.6], [-2.201, 2.167, -12.57], [2.207, 4.456, -10.354], [-2.126, 4.213, -10.367], [-0.186, 6.507, -10.017], [0.05, 0.112, -8.472], [0.036, 4.234, -8.47], [0.013, 2.172, -6.877], [-0.007, 6.508, -6.893], [-2.168, 2.168, -5.366], [2.168, 2.168, -5.366], [-2.168, 4.336, -3.833], [2.168, 4.336, -3.833], [0.0, 0.0, -2.3], [0.0, 4.336, -2.3], [0.0, 2.168, -0.766], [0.0, 6.504, -0.766], [-2.168, 2.168, 0.766], [2.168, 2.168, 0.766], [-2.168, 4.336, 2.3], [2.168, 4.336, 2.3], [0.0, 0.0, 3.833], [0.0, 4.336, 3.833], [0.0, 2.168, 5.366], [0.0, 6.504, 5.366], [-2.166, 2.134, 6.888], [2.17, 2.203, 6.888], [-2.188, 4.337, 8.368], [2.063, 4.337, 8.461], [-4.305, 4.346, 9.869], [-0.277, 4.345, 10.156], [1.976, 4.35, 11.548], [0.054, 1.944, 11.769], [0.057, 6.75, 11.773], [-2.068, 2.259, 13.975], [-2.072, 6.437, 13.97], [-4.28, 4.349, 14.142], [0.135, 4.343, 14.286], [2.272, 4.35, 15.517], [-2.059, 4.349, 15.563], [0.102, 2.182, 15.601], [0.104, 6.516, 15.598], [-2.065, 6.522, 17.17], [-2.066, 2.178, 17.175], [0.105, 4.35, 17.184], [-4.233, 4.35, 17.229], [0.103, 2.19, 18.746], [-2.056, 4.349, 18.742], [2.265, 4.351, 18.749], [0.106, 6.51, 18.746], [-4.23, 4.35, 20.322], [-2.063, 2.182, 20.309], [-2.064, 6.517, 20.303], [0.104, 4.349, 20.315], [0.107, 2.181, 21.89], [-2.064, 4.354, 21.887], [2.274, 4.346, 21.888], [0.103, 6.518, 21.885]]}}, {"contact_face": "(110)", "contact_strains_percent": [3.6, -2.3], "area_angstrom2": 56.4, "formula": "Co21Ga24Sb27Sc26", "electron_barrier_eV": 0.27, "hole_barrier_eV": 0.27, "interface_energy_J_per_m2": 0.33, "k_mesh": [6, 4, 1], "largest_force_eV_per_angstrom": 0.114, "relaxation_settled": true, "thickest_mixed_layer_angstrom": 1.8, "contact_atoms": 47, "contact_atoms_over_3.6_angstrom_from_the_semiconductors": 24, "structure_from_the_learned_potential": {"lattice_angstrom": [[4.336, 4.336, 0.0], [-8.672, 4.336, 0.0], [-0.882, 2.029, 39.087]], "species": ["Co", "Co", "Co", "Sc", "Sc", "Sc", "Sc", "Co", "Ga", "Co", "Sb", "Sc", "Sb", "Sc", "Sc", "Sb", "Ga", "Ga", "Sb", "Sb", "Sb", "Ga", "Ga", "Ga", "Sb", "Sb", "Sb", "Ga", "Ga", "Ga", "Sb", "Sb", "Sb", "Ga", "Ga", "Ga", "Sb", "Sb", "Sb", "Ga", "Ga", "Ga", "Sb", "Sb", "Sb", "Ga", "Ga", "Ga", "Sb", "Sb", "Sb", "Ga", "Ga", "Ga", "Sb", "Sb", "Sb", "Ga", "Ga", "Ga", "Sc", "Sc", "Sb", "Sb", "Sb", "Sc", "Co", "Sc", "Sc", "Sc", "Sc", "Co", "Co", "Co", "Co", "Co", "Co", "Co", "Sc", "Sc", "Sc", "Sc", "Co", "Co", "Co", "Co", "Sc", "Sc", "Sc", "Sc", "Co", "Co", "Co", "Co", "Sc", "Sc", "Sc", "Sc"], "cartesian_positions_angstrom": [[-4.897, 7.799, -16.343], [-3.968, 2.117, -16.197], [-1.916, 4.313, -16.128], [0.655, 3.961, -15.941], [-4.5, 4.654, -15.912], [-1.377, 1.689, -15.999], [-2.404, 6.897, -15.949], [-7.344, 5.059, -15.827], [-6.068, 6.654, -14.723], [-4.581, 8.477, -14.194], [-0.087, 6.469, -13.701], [-2.091, 4.219, -13.575], [0.078, 2.12, -13.181], [-6.518, 4.242, -13.05], [2.029, 4.504, -12.846], [-4.198, 6.346, -12.78], [-2.197, 2.389, -11.303], [-6.424, 6.441, -11.111], [-2.167, 4.712, -10.124], [-6.509, 4.048, -10.037], [2.147, 4.418, -9.794], [-4.306, 4.332, -8.538], [-0.157, 4.338, -8.415], [-8.574, 4.308, -8.392], [-4.346, 6.458, -6.904], [0.003, 2.164, -6.901], [0.007, 6.532, -6.912], [-2.168, 2.168, -5.366], [-2.168, 6.504, -5.366], [2.168, 2.168, -5.366], [-2.168, 4.336, -3.833], [-6.504, 4.336, -3.833], [2.168, 4.336, -3.833], [4.336, 4.336, -2.3], [0.0, 4.336, -2.3], [-4.336, 4.336, -2.3], [0.0, 2.168, -0.766], [0.0, 6.504, -0.766], [-4.336, 6.504, -0.766], [-2.168, 6.504, 0.766], [2.168, 2.168, 0.766], [-2.168, 2.168, 0.766], [-6.504, 4.336, 2.3], [2.168, 4.336, 2.3], [-2.168, 4.336, 2.3], [0.0, 4.336, 3.833], [-4.336, 4.336, 3.833], [0.0, 0.0, 3.833], [0.0, 6.504, 5.366], [-4.336, 6.504, 5.366], [0.0, 2.168, 5.366], [2.2, 2.182, 6.844], [-2.185, 2.155, 6.92], [-2.189, 6.492, 6.95], [2.027, 4.266, 8.45], [-6.454, 4.434, 8.485], [-2.283, 4.298, 8.604], [-4.408, 2.81, 9.576], [-0.083, 0.575, 9.709], [-0.095, 3.159, 9.771], [-6.144, 5.373, 11.444], [-1.647, 5.609, 11.449], [-3.865, 7.502, 11.901], [-3.872, 3.654, 12.193], [0.721, 3.84, 12.269], [-1.293, 1.43, 12.305], [-2.67, 6.364, 14.272], [0.067, 5.94, 14.365], [-5.553, 7.006, 14.342], [-7.622, 4.717, 14.448], [-2.035, 3.738, 14.459], [-4.986, 4.355, 14.37], [-1.62, 1.038, 14.613], [0.512, 2.96, 14.582], [-3.281, 2.622, 16.552], [-6.538, 5.85, 16.542], [-1.084, 4.791, 16.566], [-4.398, 8.0, 16.558], [-3.844, 5.347, 16.487], [1.56, 4.216, 16.634], [-5.975, 3.116, 16.514], [-0.58, 2.022, 16.694], [-4.917, 4.228, 18.675], [0.545, 3.165, 18.765], [-2.747, 6.391, 18.676], [-1.693, 0.941, 18.792], [-5.467, 6.94, 18.763], [-0.019, 5.849, 18.773], [-7.596, 4.729, 18.722], [-2.219, 3.711, 18.716], [-6.516, 5.805, 20.973], [-1.128, 4.79, 20.944], [-4.398, 8.009, 20.947], [-3.289, 2.592, 20.945], [1.586, 4.201, 21.047], [-6.015, 3.136, 20.827], [-0.52, 2.082, 20.805], [-3.824, 5.299, 20.818]]}, "structure_relaxed_in_r2scan": {"lattice_angstrom": [[4.336, 4.336, 0.0], [-8.672, 4.336, 0.0], [-0.874, 2.052, 39.068]], "species": ["Co", "Co", "Co", "Sc", "Sc", "Sc", "Sc", "Co", "Ga", "Co", "Sb", "Sc", "Sb", "Sc", "Sc", "Sb", "Ga", "Ga", "Sb", "Sb", "Sb", "Ga", "Ga", "Ga", "Sb", "Sb", "Sb", "Ga", "Ga", "Ga", "Sb", "Sb", "Sb", "Ga", "Ga", "Ga", "Sb", "Sb", "Sb", "Ga", "Ga", "Ga", "Sb", "Sb", "Sb", "Ga", "Ga", "Ga", "Sb", "Sb", "Sb", "Ga", "Ga", "Ga", "Sb", "Sb", "Sb", "Ga", "Ga", "Ga", "Sc", "Sc", "Sb", "Sb", "Sb", "Sc", "Co", "Sc", "Sc", "Sc", "Sc", "Co", "Co", "Co", "Co", "Co", "Co", "Co", "Sc", "Sc", "Sc", "Sc", "Co", "Co", "Co", "Co", "Sc", "Sc", "Sc", "Sc", "Co", "Co", "Co", "Co", "Sc", "Sc", "Sc", "Sc"], "cartesian_positions_angstrom": [[-4.815, 7.705, -16.299], [-3.996, 2.132, -16.209], [-1.92, 4.301, -16.154], [0.602, 3.932, -15.929], [-4.512, 4.715, -15.918], [-1.398, 1.634, -16.007], [-2.355, 6.896, -15.967], [-7.332, 5.122, -15.917], [-6.109, 6.718, -14.679], [-4.528, 8.506, -14.178], [-0.093, 6.488, -13.709], [-2.095, 4.218, -13.639], [0.083, 2.135, -13.197], [-6.517, 4.249, -13.058], [2.006, 4.482, -12.834], [-4.204, 6.351, -12.804], [-2.2, 2.386, -11.304], [-6.422, 6.443, -11.092], [-2.166, 4.699, -10.104], [-6.507, 4.052, -10.022], [2.148, 4.411, -9.79], [-4.298, 4.331, -8.523], [-0.154, 4.337, -8.406], [-8.577, 4.308, -8.38], [-4.343, 6.457, -6.891], [0.001, 2.164, -6.889], [0.005, 6.532, -6.903], [-2.168, 2.168, -5.366], [-2.168, 6.504, -5.366], [2.168, 2.168, -5.366], [-2.168, 4.336, -3.833], [-6.504, 4.336, -3.833], [2.168, 4.336, -3.833], [4.336, 4.336, -2.3], [0.0, 4.336, -2.3], [-4.336, 4.336, -2.3], [0.0, 2.168, -0.766], [0.0, 6.504, -0.766], [-4.336, 6.504, -0.766], [-2.168, 6.504, 0.766], [2.168, 2.168, 0.766], [-2.168, 2.168, 0.766], [-6.504, 4.336, 2.3], [2.168, 4.336, 2.3], [-2.168, 4.336, 2.3], [0.0, 4.336, 3.833], [-4.336, 4.336, 3.833], [0.0, 0.0, 3.833], [0.0, 6.504, 5.366], [-4.336, 6.504, 5.366], [0.0, 2.168, 5.366], [2.197, 2.157, 6.838], [-2.19, 2.15, 6.929], [-2.183, 6.502, 6.962], [1.992, 4.232, 8.43], [-6.482, 4.431, 8.481], [-2.308, 4.3, 8.618], [-4.448, 2.771, 9.497], [-0.115, 0.56, 9.699], [-0.108, 3.125, 9.794], [-5.95, 5.309, 11.655], [-1.592, 5.522, 11.505], [-3.773, 7.527, 11.889], [-3.785, 3.491, 12.142], [0.939, 3.757, 12.224], [-1.26, 1.504, 12.326], [-2.68, 6.381, 14.319], [0.064, 5.883, 14.357], [-5.52, 7.043, 14.346], [-7.634, 4.78, 14.454], [-2.135, 3.763, 14.506], [-4.992, 4.407, 14.293], [-1.643, 1.029, 14.604], [0.442, 3.061, 14.547], [-3.304, 2.628, 16.559], [-6.542, 5.882, 16.533], [-1.102, 4.814, 16.556], [-4.392, 8.023, 16.55], [-3.864, 5.374, 16.487], [1.568, 4.23, 16.628], [-5.979, 3.148, 16.484], [-0.59, 2.055, 16.66], [-4.921, 4.248, 18.657], [0.529, 3.174, 18.752], [-2.749, 6.402, 18.662], [-1.694, 0.968, 18.768], [-5.463, 6.948, 18.755], [-0.037, 5.87, 18.75], [-7.607, 4.752, 18.704], [-2.229, 3.718, 18.713], [-6.532, 5.845, 20.948], [-1.134, 4.782, 20.932], [-4.386, 8.032, 20.927], [-3.302, 2.598, 20.93], [1.576, 4.241, 20.984], [-6.007, 3.149, 20.805], [-0.536, 2.093, 20.783], [-3.829, 5.307, 20.82]]}}], "notes_on_the_results": {"notes": ["in cell 2 the two interfaces together are rich in the semiconductor's anions, as the search could choose among a face's endings and add atoms; a real contact with fewer to draw on could have another barrier", "at electron barriers under 0.20 eV the Fermi level is inside r²SCAN's own conduction band, whose electrons may hold the barrier up", "in all of its cells the two crystals have mixed, so the interface isn't abrupt: the barrier there is that of the mixed layer found, and not of the contact's own crystal and face, and the interface energy includes the heat of that reaction, as far as this thin cell and short search let it go", "the search could add or remove atoms at the chemical potentials given, as if from a reservoir, and the interface energy includes what that gained; had the two crystals been their only source, with pure elements left over, the same cells would give 0.54 J/m², or less if those elements reacted in turn", "the calculated gap is 0.2 to 0.4 eV narrower than the measured one"]}, "run_times": ["structure search with the learned potential PET-MAD, 2 runs (68 to 98 atoms): 497 to 500 s each on 16 vCPUs (AMD EPYC).", "r²SCAN relaxation in our DFT code, 2 runs (68 to 98 atoms): 73 to 130 s each on 16 vCPUs (AMD EPYC, Intel Xeon).", "r²SCAN single point in our DFT code (68 atoms): 207 s on 16 vCPUs (Intel Xeon).", "r²SCAN single point in our DFT code (98 atoms): 177 s on 16 vCPUs (AMD EPYC)."]}